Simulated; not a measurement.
{"formula": "Rb3VO(CO3)(O2)2", "space_group": "Cm", "property": "dielectric response", "method": {"name": "r²SCAN perturbation theory, at 0 K", "program": "dft", "known_error": "In our tests against measurements, in r²SCAN, electronic permittivities under 5, in transition metals' compounds, were typically 10% off (4 crystals), and static ones under 20 were 4% off (85, mostly measured at room temperature)."}, "notes": ["The indices and the reflectance, at normal incidence, hold well below the gap and above the vibrations, and the polarisability is by Clausius and Mossotti's relation. A single permittivity is a mean over directions, and the single index and the reflectance follow from the mean electronic permittivity. The principal indices are listed lowest first, and the birefringence is their spread.", "Tensors have x along a and y in the plane of a and b, and a Born tensor is that of the atom at its site's listed position, with a row for each direction of the field. An element's sites are numbered in the structure's order.", "The listed frequencies are harmonic, at Γ and transverse, with each degenerate set given once. Stability away from Γ wasn't calculated.", "The static permittivity is for a cell that keeps its shape, so it leaves out any part from a piezoelectric strain.", "The remaining notes are on the crystal's structure and ground state.", "In a chromate or an alkali metal's vanadate, the gap in r²SCAN can be too wide, as four were by 15 to 23% in our tests."], "values": {"static_permittivity": 6.48, "electronic_permittivity": 2.55, "ionic_permittivity": 3.93, "refractive_index": 1.6, "principal_refractive_indices": [1.585, 1.595, 1.608], "birefringence": 0.022, "reflectance_below_the_gap": 0.053, "electronic_polarisability_Å3_per_formula_unit": 17.5, "static_permittivity_tensor": [[6.93, 0, 0.74], [0, 5.75, 0], [0.74, 0, 6.77]], "electronic_permittivity_tensor": [[2.54, 0, 0.04], [0, 2.54, 0], [0.04, 0, 2.55]], "born_charges_e": [{"site": "Rb1", "mean": 1.37, "tensor": [[1.47, 0, -0.06], [0, 1.3, 0], [-0.02, 0, 1.35]]}, {"site": "Rb2", "mean": 1.26, "tensor": [[1.11, 0.02, -0.06], [-0.12, 1.32, -0.24], [-0.06, -0.04, 1.35]]}, {"site": "V", "mean": 2.91, "tensor": [[2.28, 0, 0.14], [0, 3.1, 0], [-0.06, 0, 3.34]]}, {"site": "C", "mean": 1.95, "tensor": [[3.01, 0, 0.85], [0, 0.22, 0], [0.6, 0, 2.64]]}, {"site": "O1", "mean": -1.36, "tensor": [[-0.72, 0, 0.11], [0, -0.72, 0], [0.22, 0, -2.64]]}, {"site": "O2", "mean": -1.37, "tensor": [[-1.87, 0, 0.12], [0, -0.63, 0], [0.08, 0, -1.6]]}, {"site": "O3", "mean": -1.3, "tensor": [[-1.56, 0, -0.33], [0, -0.41, 0], [-0.15, 0, -1.92]]}, {"site": "O4", "mean": -1.47, "tensor": [[-2.07, 0, -0.84], [0, -0.86, 0], [-0.78, 0, -1.49]]}, {"site": "O5", "mean": -0.78, "tensor": [[-1.07, 0.29, 0.11], [0.89, -0.67, -0.18], [0.19, -0.07, -0.6]]}, {"site": "O6", "mean": -0.85, "tensor": [[-0.31, 0.18, -0.04], [-0.43, -1.64, -0.02], [-0.07, -0.07, -0.59]]}], "infrared_active_frequencies_cm-1": [57, 61, 74, 74, 80, 87, 94, 105, 118, 126, 140, 140, 160, 182, 204, 222, 259, 293, 301, 302, 325, 334, 380, 441, 492, 605, 641, 686, 732, 844, 933, 938, 963, 1059, 1351, 1575], "permittivity_that_each_adds": [0.0, 0.29, 0.08, 0.57, 0.72, 0.35, 0.13, 0.06, 0.08, 0.69, 0.13, 0.18, 0.15, 0.04, 0.02, 0.02, 0.0, 0.0, 0.02, 0.0, 0.01, 0.01, 0.05, 0.02, 0.01, 0.07, 0.03, 0.0, 0.02, 0.0, 0.05, 0.02, 0.01, 0.0, 0.03, 0.05], "other_optical_frequencies_cm-1": [], "highest_polar_longitudinal_frequency_cm-1": 1619}, "structure": {"cell": {"a": 9.122, "b": 9.632, "c": 5.845, "beta": 122.93}, "sites": [["Rb", "2a", 0, 0, 0], ["Rb", "4b", 0.0328, 0.282, 0.5473], ["V", "2a", 0.4025, 0, 0.9114], ["C", "2a", 0.7346, 0, 0.252], ["O", "2a", 0.2982, 0, 0.581], ["O", "2a", 0.6387, 0, 0.3513], ["O", "2a", 0.6465, 0, 0.9827], ["O", "2a", 0.8986, 0, 0.3937], ["O", "4b", 0.2925, 0.1334, -0.0013], ["O", "4b", 0.4251, 0.199, 0.9722]], "relaxed_in": "r²SCAN", "starting_structure": "a calculated one from the Open Quantum Materials Database"}, "ground_state": {"method": "r²SCAN", "program": "dft", "energy_above_hull_meV_per_atom": 51, "magnetic_order": "none"}, "notes_on_the_results": {"notes": ["Of the 3.93 that the ions add to the mean permittivity, 0.72 comes from the vibration at 80 cm⁻¹ (kinetic energy 56% Rb and 32% O), 0.69 from that at 126 cm⁻¹ (44% Rb and 41% O) and 0.57 from that at 74 cm⁻¹ (79% Rb and 15% O). The lowest vibration that adds 0.1 or more is at 61 cm⁻¹ (82% Rb and 14% O), and adds 0.29. The polar vibrations' mean frequency, weighted by what each adds and taken over inverse squares, is 93 cm⁻¹.", "The lowest optical vibration's kinetic energy is 71% Rb and 26% O, and the highest one's 72% C and 28% O."]}, "run_times": {"this_property": ["r²SCAN DFPT Γ-point phonons, permittivity and Born charges with their ground state (13 atoms, 75 k-points, further k-points of its own for the field's response): 34 s on 16 vCPUs (AMD EPYC)."]}}